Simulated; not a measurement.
{"formula": "TcBe22", "space_group": "Fd-3m", "property": "relaxed structure and formation energy", "method": {"name": "r²SCAN", "program": "dft", "known_error": "On alloys and other crystals with few anions or none in our tests, it missed measured formation enthalpies by 0.05 eV per atom and volumes by 1.5% on average. Its competing phases and elements may have used one too. Put on one zero, their energies agreed within 0.13 meV per atom in nine of ten, but about one magnetic run in fifty ended in another state."}, "notes": ["A learned potential took the relaxation's first steps, and DFT finished it. No distortion of lower symmetry was looked for, except any that an order of spins or orbitals brings, so the crystal may be unstable against one.", "The hull is built from a list of measured and predicted phases of these elements, in the same method. Most of those were relaxed by a learned potential and then loosely by DFT, which in a few left the potential's cell as it was.", "In our tests the cohesive energies of 22 transition metals missed by 0.4 eV per atom on average, and a compound carries its elements' errors in proportion.", "The density takes Tc's mass number as 98.", "The states at the Fermi level are averaged over about 0.1 eV.", "A label such as Be1 counts that element's sites, in the structure's order.", "The formation energy is relative to hcp Tc and hcp Be.", "Our list of phases has no other structure of this formula, so none was compared.", "Technetium has no stable isotope, so this crystal is radioactive."], "structure": {"origin_choice": 2, "cell": {"a": 11.486}, "sites": [["Tc", "8a", 0.125, 0.125, 0.125], ["Be", "16c", 0, 0, 0], ["Be", "16d", 0.5, 0.5, 0.5], ["Be", "48f", 0.4897, 0.125, 0.125], ["Be", "96g", 0.0595, 0.0595, 0.3246]], "relaxed_in": "r²SCAN", "before_relaxation": {"source": "a calculated one from the Open Quantum Materials Database", "space_group": "Fd-3m", "origin_choice": 2, "cell": {"a": 11.497}, "sites": [["Tc", "8a", 0.125, 0.125, 0.125], ["Be", "16c", 0, 0, 0], ["Be", "16d", 0.5, 0.5, 0.5], ["Be", "48f", 0.4895, 0.125, 0.125], ["Be", "96g", 0.0594, 0.0594, 0.3246]]}}, "values": {"formation_energy_eV_per_atom": -0.078, "energy_above_hull_meV_per_atom": 3, "cohesive_energy_eV_per_atom": 3.98, "band_gap_eV": 0.0, "states_at_fermi_level_per_eV_per_atom": 0.14, "unenhanced_sommerfeld_coefficient_mJ_per_K2_per_mol_of_atoms": 0.34, "density_g_per_cm3": 2.6, "volume_Å3_per_atom": 8.24, "magnetic_order": "none", "dimensions_of_bonding": 3, "is_polar": false, "nearest_neighbours_Å": {"Be–Be": 2.03, "Tc–Be": 2.49}, "neighbours": {"Tc": "16 Be (4 at 2.49 and 12 at 2.53 Å)", "Be1": "12 Be at 2.45 Å and 2 Tc at 2.49 Å", "Be2": "12 Be (6 at 2.03 and 6 at 2.23 Å) [icosahedron]", "Be3": "12 Be at 2.03 to 2.27 Å", "Be4": "11 Be at 2.13 to 2.45 Å and 1 Tc at 2.53 Å"}, "lowest_mixture_of_other_formulas": [{"formula": "TcBe12", "space_group": "I4/mmm", "share_of_atoms": 0.565, "formation_energy_eV_per_atom": -0.144, "structure_is_by_analogy": true}, {"formula": "Be", "share_of_atoms": 0.435}], "energy_above_that_mixture_meV_per_atom": 3}, "measured": ["Measured: band gap 0 eV (cubic, a metal, no gap)."], "notes_on_the_results": {"notes": ["No lower state came from starting with parallel or opposed spins."]}, "run_times": {"relaxation_and_ground_state": ["The learned potential PET-MAD, first guess at the structure, which DFT may not use (46 atoms): 19 s on 4 vCPUs (AMD EPYC).", "r²SCAN single point, 2 runs (46 atoms): 10 s (5×5×5 k-mesh, light settings) and 14 s (3×3×3 k-mesh, spin-polarised) on 4 vCPUs (AMD EPYC).", "r²SCAN single point, 6 runs: from 6 s (46 atoms, 128 k-points, light settings) to 14 s (92 atoms, 64 k-points, spin-polarised, light settings) on 16 vCPUs (AMD EPYC), summing to 57 s.", "r²SCAN relaxation (46 atoms, 5×5×5 k-mesh, 5 steps): 10 s on 16 vCPUs (AMD EPYC).", "r²SCAN single point with band energies (46 atoms, 5×5×5 k-mesh, bands at 29 k-points): 9 s on 16 vCPUs (AMD EPYC).", "Together these used 23 vCPU-minutes."]}}